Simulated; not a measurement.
{"formula": "Cr2NiB2", "space_group": "Immm", "property": "band gap and magnetic moments under pressure", "method": {"name": "r²SCAN, from cells of slightly less and more volume with the shape and atoms relaxed, at 0 K", "program": "dft", "known_error": "In our tests of r²SCAN on nine mostly stiff crystals without moments, the gap's dE/d ln V was on average 1.0 eV from the measured one and its dE/dP 7 meV per GPa, though a soft crystal's error per GPa can be many times that, and those tests say nothing of a magnet's slopes."}, "notes": ["The remaining notes are on the crystal's structure and ground state.", "r²SCAN puts the magnetic metals Cr, Fe and Co too low in energy beside many of their compounds, so one that has been made can seem unstable, most of all where that element is among its competing phases.", "r²SCAN can choose the wrong magnetic order, or give one to a crystal that really has none."], "caution": "The crystal's structure or ground state is in some doubt; see the notes after the results.", "structure": {"cell": {"a": 2.968, "b": 4.452, "c": 6.874}, "sites": [["Cr", "4i", 0, 0, 0.2989], ["Ni", "2b", 0, 0.5, 0.5], ["B", "4g", 0, 0.3065, 0]], "relaxed_in": "r²SCAN", "starting_structure": "a guess, made by putting other elements into another crystal's structure, and relaxing or resizing it with learned potentials"}, "values": {"gap_slope_with_pressure_meV_per_GPa": 8.9, "gap_slope_with_log_volume_eV": -1.9, "least_direct_gap_slope_with_log_volume_eV": 1.93, "log_moment_slope_with_log_volume": 2.26, "hydrostatic_bulk_modulus_GPa": 212}, "ground_state": {"method": "r²SCAN", "program": "dft", "energy_above_hull_meV_per_atom": 7, "band_gap_eV": 0.29, "magnetic_order": "antiferromagnetic"}, "notes_on_the_results": {"notes": ["With 1% less and more volume (steps of 0.01 in ln V), and the shape and atoms relaxed, in the same magnetic order, the pressure changes by +2.17 and −2.07 GPa, which is a bulk modulus of 212 GPa. Each 1% of volume changes a by 0.22%, b by 0.32% and c by 0.46%.", "The r²SCAN gap changes by +19 meV when squeezed and by −19 meV when stretched, so dE/d ln V is −1.90 eV and dE/dP is 8.9 meV per GPa.", "The least direct gap changes by −19 meV when squeezed and by +19 meV when stretched, so its dE/d ln V is 1.93 eV and its dE/dP is −9.1 meV per GPa.", "The integral of the spin density's size, which is 0.92 μB per atom, changes by −2.28% when squeezed and by +2.24% when stretched, so d ln m/d ln V is 2.26.", "The remaining notes are on the crystal's structure and ground state.", "Learned potentials relaxed some other structures of this formula and put them higher, and DFT didn't calculate them, so one may still be lower.", "Calculated moments can open a gap as narrow as this crystal's in one that is really a metal, as r²SCAN's do in TaSe₂, though a real gap may also be wider."]}, "run_times": {"this_property": ["r²SCAN relaxation in a fixed cell, 6 runs (5 atoms, 864 k-points, spin-polarised): from 8 s (1 step) to 17 s (4 steps) on 16 vCPUs (AMD EPYC), summing to 73 s.", "r²SCAN single point with band energies, 3 runs (5 atoms, 864 k-points, bands at 377 k-points, spin-polarised): 10 to 13 s each on 16 vCPUs (AMD EPYC), summing to 33 s.", "Together these used 28 vCPU-minutes."]}}